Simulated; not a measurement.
{"formula": "La6MgCu2", "space_group": "Immm", "property": "plasma frequency and Fermi velocity", "method": {"name": "r²SCAN", "program": "The DFT code and BoltzTraP2 26.3.1", "known_error": "In our tests on 28 metals, its plasma frequencies missed the measured ones by 13% in the median and were mostly too high, most of all in the magnets Fe and FeSn, at 1.7 and 2.6 times the measured."}, "notes": ["BoltzTraP2 interpolated the bands from 1166 irreducible k-points. The sums over the Fermi surface are at 300 K, without spin–orbit coupling. The plasma frequency is Drude's, unscreened. All electrons are taken to have one mean free path λ, which isn't calculated. Correlations that make electrons heavier are left out."], "values": {"plasma_frequency_eV": 1.87, "rms_fermi_velocity_1e5_m_per_s": 1.97, "resistivity_times_mean_free_path_1e-16_ohm_m2": 29.7, "lowest_plasma_frequency_eV": 1.77, "highest_plasma_frequency_eV": 1.99, "resistivity_times_mean_free_path_along_best_axis_1e-16_ohm_m2": 27.1, "resistivity_times_mean_free_path_along_worst_axis_1e-16_ohm_m2": 32.7}, "structure": {"cell": {"a": 9.6, "b": 10.623, "c": 11.049}, "sites": [["La", "8l", 0, 0.193, 0.2321], ["La", "8m", 0.3149, 0, 0.3288], ["La", "8n", 0.2938, 0.177, 0], ["Mg", "2a", 0, 0, 0], ["Mg", "2c", 0.5, 0.5, 0], ["Cu", "4g", 0, 0.3201, 0], ["Cu", "4j", 0.5, 0, 0.117]], "relaxed_in": "r²SCAN", "starting_structure": "a calculated one from the Alexandria database"}, "ground_state": {"method": "r²SCAN", "program": "dft", "energy_above_hull_meV_per_atom": 39, "magnetic_order": "none"}, "notes_on_the_results": {"notes": ["The plasma frequency is 1.99 eV along c, 1.85 along a and 1.77 along b, with a root mean square of 1.87. On their own k-mesh, these sums have 1.08 states per eV and atom at the Fermi level.", "The resistivity times λ is 27.1 × 10⁻¹⁶ Ω m² along c, 29.7 along a and 32.7 along b, with a harmonic mean of 29.7."]}, "run_times": {"this_property": ["r²SCAN single point with band energies, 10 runs (18 atoms, 96 k-points): from 32 s (bands at 27 k-points) to 4.4 min (bands at 320 k-points) on 16 vCPUs (Intel Xeon), summing to 24 min.", "BoltzTraP2, band interpolation and Boltzmann transport, 5 runs (18 atoms, 14 bands): from 3 s (27 irreducible k-points) to 11 s (1,166 irreducible k-points) on 4 vCPUs (AMD EPYC), summing to 25 s.", "Together these used 6.5 vCPU-hours."]}}